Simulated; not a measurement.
{"formula": "CsCl", "space_group": "Pm-3m", "property": "the electronic and static permittivities, Born charges and optical vibrations at Γ", "method": {"name": "the dielectric response, starting from the crystal as relaxed in r²SCAN+D3", "program": "our DFT code", "run_in": "r²SCAN+D3", "as_run": ["Our DFT code calculated the response to a field and the vibrations at Γ by perturbation theory in r²SCAN+D3, for the relaxed crystal."], "by_quantity": ["birefringence: r²SCAN+D3, of the electrons alone, at long wavelengths; in size", "refractive index: r²SCAN+D3, of the electrons alone, at long wavelengths"], "in_general": "Perturbation theory gives the electronic permittivity and, except in most magnets, the Born charges. Where it can't take the ground state's functional, another stands in. Harmonic vibrations give the ions' part. Against measurements, r²SCAN's electronic permittivity was typically 5% off (HSE06's 2%), at worst 31% high or 66% low, and the top frequency 3%. Across 120 crystals, r²SCAN's static permittivity was typically 4% off below 20, and 21% above. Our DFT code gives the electrons' response and force constants. A repeat uses VASP. Our own scripts take slopes where runs give only forces or Berry phases, impose symmetry and sum rules, find the modes, and apply Gonze and Lee's formulas."}, "notes": ["Our DFT code calculated the response to a field and the vibrations at Γ by perturbation theory in r²SCAN+D3, for the relaxed crystal."], "values": {"electronic_permittivity": 2.74, "static_permittivity": 7.0, "refractive_index": 1.656, "birefringence": 0, "lowest_optical_vibration_at_Γ_in_cm⁻¹": 101, "highest_vibration_at_Γ_without_the_longitudinal_shift_in_cm⁻¹": 101, "highest_vibration_at_Γ_with_the_longitudinal_shift_in_cm⁻¹": 162}, "structure": {"cell": {"a": 4.107}, "sites": [["Cs", "1a", 0, 0, 0], ["Cl", "1b", 0.5, 0.5, 0.5]], "relaxed_in": "r²SCAN+D3", "starting_structure": "a measured one from the Crystallography Open Database"}, "notes_on_the_results": {"notes": ["Electronic permittivity ε∞, with the ions held: 2.74. Well below the gap and above the vibrations, the mean gives a refractive index of 1.656.", "Born charges in e, as means over directions: Cs +1.31, Cl −1.31.", "Static permittivity, with the ions free and the cell held: 6.98. The ions' part comes from the vibration at 101 cm⁻¹, whose kinetic energy is 79% Cl and 21% Cs.", "Optical vibrations at Γ, without the longitudinal shift, in cm⁻¹: 101* (×3). Those marked * are infrared-active. With the field that a long polar wave brings, the highest frequency in any direction is 162 cm⁻¹."]}, "run_times": {"this_calculation": ["Our DFT code, r²SCAN+D3 DFPT Γ-point phonons, permittivity and Born charges with their ground state (2 atoms, 128 k-points, 128-point k-mesh for the field's response in a reduced basis): 48 s on 4 vCPUs (Intel Xeon)."]}}